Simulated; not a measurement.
{"formula": "V2O3F", "space_group": "Cmcm", "property": "relaxed structure and formation energy", "method": {"name": "r²SCAN+U (U = 1 eV on V)", "program": "dft", "known_error": "On oxides and halides with a U in our tests, it missed measured formation enthalpies by 0.03 eV per atom and volumes by 1% on average. Its competing phases and elements may have used any of our builds. Put on one zero, their energies agreed within 0.13 meV per atom in nine of ten, but about one magnetic run in fifty ended in another state."}, "notes": ["A learned potential took the relaxation's first steps, and DFT finished it. No distortion of lower symmetry was looked for, except any that an order of spins or orbitals brings, so the crystal may be unstable against one.", "The hull is built from a list of measured and predicted phases of these elements, in the same method. Most of those were relaxed by a learned potential and then loosely by DFT, which in a few left the potential's cell as it was.", "The energies of the metals with a U, and of O₂, F₂ and Cl₂, each have a shift that is fitted to measured formation enthalpies.", "In our tests on fluorides of Cr and Co, the method favoured the metal's higher valence by about 0.2 eV per metal atom, which bears on the energy above the hull.", "A label such as V1 counts that element's sites, in the structure's order.", "The formation energy is relative to V's fitted energy, O₂'s fitted energy and F₂'s fitted energy.", "Its gap is called direct or indirect in the zone of the magnetic cell, which is twice as large as the crystal's primitive cell and folds its bands.", "In our tests on oxides, the gap in r²SCAN with a U missed measured ones by 0.5 eV on average, and was about as often too wide as too narrow.", "r²SCAN+U can choose the wrong magnetic order, or give one to a crystal that really has none."], "caution": "Some of these results are doubtful; see the notes after them.", "structure": {"cell": {"a": 6.281, "b": 7.183, "c": 5.753}, "sites": [["V", "4a", 0, 0, 0], ["V", "4c", 0, 0.435, 0.25], ["O", "4c", 0, 0.1946, 0.25], ["O", "8e", 0.3087, 0, 0], ["F", "4c", 0, 0.8103, 0.25]], "relaxed_in": "r²SCAN+U (U = 1 eV on V)", "before_relaxation": {"source": "a calculated one from the Materials Project", "space_group": "Cmcm", "cell": {"a": 6.262, "b": 6.813, "c": 5.937}, "sites": [["V", "4a", 0, 0, 0], ["V", "4c", 0, 0.4508, 0.25], ["O", "4c", 0, 0.1934, 0.25], ["O", "8e", 0.3046, 0, 0], ["F", "4c", 0, 0.8032, 0.25]]}}, "values": {"formation_energy_eV_per_atom": -2.67, "energy_above_hull_meV_per_atom": 0, "band_gap_eV": 1.31, "gap_is_direct": true, "least_direct_gap_eV": 1.31, "density_g_per_cm3": 4.32, "volume_Å3_per_atom": 10.81, "magnetic_order": "antiferromagnetic", "kind_of_order_is_decided_in_this_method": true, "net_moment_μB_per_formula_unit": 0.0, "dimensions_of_bonding": 3, "is_polar": false, "nearest_neighbours_Å": {"V–O": 1.73, "V–F": 1.98}, "neighbours": {"V1": "4 O (2 at 1.94 and 2 at 2.01 Å) and 2 F at 1.98 Å [VO₄F₂ octahedron]", "V2": "5 O (1 at 1.73 and 4 at 1.93 Å) and 1 F at 2.70 Å [VO₅ square pyramid]", "O1": "3 V (1 at 1.73 and 2 at 2.01 Å)", "O2": "3 V (2 at 1.93 and 1 at 1.94 Å)", "F": "3 V (2 at 1.98 and 1 at 2.70 Å, the nearest two 93° apart)"}, "shortest_distances_of_other_pairs_Å": {"V–V": 2.88}, "lowest_mixture_of_other_formulas": [{"formula": "V3O5F", "space_group": "Pmn2_1", "share_of_atoms": 0.75, "formation_energy_eV_per_atom": -2.609, "structure_is_from": "the Materials Project"}, {"formula": "VOF", "space_group": "Pmn2_1", "share_of_atoms": 0.25, "formation_energy_eV_per_atom": -2.847, "structure_is_from": "our own calculations"}], "energy_above_that_mixture_meV_per_atom": -1}, "measured": ["Measured on V2O3F (rutile, P42/mnm): density 4.57 g/cm³ (X-ray density, X-ray cell)."], "notes_on_the_results": {"notes": ["Through its 4 O and 2 F, V1 shares edges with 2 V, and corners with 8 V (V–O/F–V 128 to 134°). Through its 5 O and 1 F, V2 shares edges with 2 V, and corners with 8 V (V–O/F–V 128 to 134°).", "Another structure of this formula, one from the Materials Project in space group Imma, is level with the crystal, and its volume is about 3% smaller.", "In its magnetic order, a distortion shifts atoms by up to 0.01 Å, which is averaged out in the structure that is given.", "Occupations of the d shells' natural orbitals, out of 1 for each spin, with U = 1 eV on V: V1, majority 0.96, 0.95, 0.28, 0.20, 0.16 and minority 0.24, 0.18, 0.11, 0.07 × 2; V2, majority 0.97, 0.33, 0.29 × 2, 0.27 and minority 0.28, 0.26, 0.21, 0.19, 0.09.", "The electrons with a U may settle in several states, and this is the lowest that a search found in this cell."]}, "run_times": {"relaxation_and_ground_state": ["The learned potential PET-OMat, first guess at the structure, which DFT may not use (12 atoms): 11 s on 4 vCPUs (AMD EPYC).", "r²SCAN+U single point, 15 runs: from 9 s (12 atoms, 144 k-points, light settings) to 33 s (24 atoms, 72 k-points, spin-polarised, light settings) on 4 vCPUs (AMD EPYC), summing to 4.5 min.", "r²SCAN+U single point, 8 runs (spin-polarised): from 11 s (24 atoms, 90 k-points, light settings) to 41 s (48 atoms, 64 k-points, light settings) on 16 vCPUs (AMD EPYC), summing to 2.8 min.", "r²SCAN+U search for the lowest filling of the orbitals, 2 runs (spin-polarised, light settings): 11 s (24 atoms, 12 k-points) and 34 s (12 atoms, 3×3×3 k-mesh) on 4 vCPUs (AMD EPYC).", "r²SCAN+U relaxation, 3 runs (spin-polarised): from 15 s (12 atoms, 144 k-points, 8 steps) to 26 s (24 atoms, 36 k-points, 7 steps) on 16 vCPUs (AMD EPYC), summing to 56 s.", "r²SCAN+U single point with band energies, 3 runs (24 atoms, 144 k-points, spin-polarised): from 35 s (bands at 41 k-points) to 40 s (bands at 103 k-points) on 16 vCPUs (AMD EPYC), summing to 1.8 min.", "Together these used 1.9 vCPU-hours."]}}